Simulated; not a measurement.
{"formula": "RhSb3S8", "space_group": "R-3m", "property": "lattice thermal conductivity", "of": {"temperature_K": 300}, "method": {"name": "the phonons' Boltzmann equation with three-phonon, four-phonon and isotope scattering but none by electrons, and wave-like tunnelling between branches, on forces from r²SCAN+rVV10", "program": "The DFT code, phono3py 4.13 and FourPhonon 1.3, with our own scripts for the force constants", "known_error": "In our test on six metals, against the lattice's part in published calculations that have the electrons' scattering, three came within 15% and three were about 2 to 4 times too high, and four carbides and nitrides that we checked for their high values were 4 to 9 times too high."}, "notes": ["The crystal is taken as perfectly ordered, and any mixing of its elements on one kind of site, as in a solid solution, would usually lower the conductivity, and greatly if their masses differ widely.", "The conductivity is a mean over directions, for the perfect lattice as it is at 0 K, whether or not that survives to this temperature.", "The force constants were fitted to the forces in 90 randomly displaced supercells, without the long-range forces of Born charges, which need a gap.", "Across weak bonds the value is the least sure: in three layered crystals, other random supercells moved it by 11 to 24%, and the ratio of the best direction to the worst by up to 37%.", "The strongest bonds set the cubic forces' share, which says little of a loosely held atom.", "The carriers' medians are weighted by the heat that each mode carries, and that of the free path needn't be the product of the other two. These medians follow whichever modes still carry the heat, so more scattering can raise them.", "The carriers' speed along a direction is only its part that way, and the figures that name no direction are of the mean.", "Branches are counted from the lowest at each wavevector.", "The phonons' mesh has 729 wavevectors, and a listed mode's share of the heat is that of all its equivalent wavevectors together. The modes nearest Γ also stand for the longer waves that the mesh misses, so their shares, and those of the lowest frequencies, depend on the mesh.", "Tunnelling between branches is in the conductivity, and is left out of the shares of the heat and of the medians.", "An element's sites are numbered in the order in which the structure lists them.", "The heat capacity and the diffusivity too are the vibrations' alone.", "The supercells' electrons are smeared by 0.2 eV, which weakens any anomaly that comes from the Fermi surface.", "Wavevectors q are in the reciprocal axes of the conventional cell.", "The values leave out spin–orbit coupling."], "structure": {"cell": {"a": 7.248, "c": 17.381}, "sites": [["Rh", "3a", 0, 0, 0], ["Sb", "9e", 0.5, 0, 0], ["S", "6c", 0, 0, 0.2437], ["S", "18h", 0.1544, 0.8456, 0.0812]], "relaxed_in": "r²SCAN+rVV10", "starting_structure": "a calculated one from the Alexandria database"}, "values": {"conductivity_W_per_m_K": 5.9, "conductivity_by_axis_W_per_m_K": {"a": 7.9, "b": 7.9, "c": 1.8}, "isotopically_pure_conductivity_W_per_m_K": 5.9, "conductivity_in_100_nm_grains_W_per_m_K": 3.8, "conductivity_by_axis_within_one_100_nm_grain_W_per_m_K": {"a": 5.3, "b": 5.3, "c": 0.8}, "frequency_below_which_heat_is_carried_in_100_nm_grains_cm-1": {"50%": 60, "90%": 137}, "percent_of_heat_by_the_lowest_three_branches_in_100_nm_grains": 58, "lattice_thermal_diffusivity_mm2_per_s": 3.4, "isochoric_heat_capacity_MJ_per_m3_K": 1.73, "heat_carriers": {"median_free_path_nm": 46, "median_speed_km_per_s": 2.5, "median_lifetime_ps": 14, "percent_of_heat_capacity_that_carries_half_the_heat": 1.5}, "heat_carriers_along_the_best_direction": {"median_speed_km_per_s": 2.2, "median_lifetime_ps": 12, "percent_of_heat_capacity_that_carries_half_the_heat": 1.0}, "heat_carriers_along_the_worst_direction": {"median_speed_km_per_s": 1.4, "median_lifetime_ps": 65, "percent_of_heat_capacity_that_carries_half_the_heat": 0.11}, "frequency_below_which_heat_is_carried_cm-1": {"50%": 46, "90%": 116}, "percent_of_heat_by_frequency_cm-1": {"0 to 20": 12, "20 to 40": 30, "40 to 60": 22, "60 to 80": 13, "80 to 100": 7, "100 to 120": 6, "120 to 140": 3, "140 to 160": 3, "over 160": 3}, "percent_of_heat_by_branch": {"1": 20, "2": 23, "3": 27, "4": 2, "5": 9, "6": 5, "7 to 36": 14}, "modes_that_carry_the_most_heat": [{"branch": 3, "at": "q = (1/9, 0, 0)", "equivalent_wavevectors": 6, "frequency_cm-1": 30, "speed_km_per_s": 5.1, "lifetime_ps": 44, "percent_of_heat": 4.5}, {"branch": 3, "at": "q = (0, 1/9, 1/3)", "equivalent_wavevectors": 6, "frequency_cm-1": 32, "speed_km_per_s": 4.5, "lifetime_ps": 47, "percent_of_heat": 3.5}, {"branch": 3, "at": "q = (1/9, 0, 1/3)", "equivalent_wavevectors": 6, "frequency_cm-1": 34, "speed_km_per_s": 4.7, "lifetime_ps": 38, "percent_of_heat": 3.1}, {"branch": 2, "at": "q = (1/9, 0, 0)", "equivalent_wavevectors": 6, "frequency_cm-1": 17, "speed_km_per_s": 2.9, "lifetime_ps": 78, "percent_of_heat": 2.6}, {"branch": 2, "at": "q = (1/9, 0, 1/3)", "equivalent_wavevectors": 6, "frequency_cm-1": 19, "speed_km_per_s": 2.5, "lifetime_ps": 77, "percent_of_heat": 1.8}, {"branch": 3, "at": "q = (1/9, 1/9, 1/3)", "equivalent_wavevectors": 12, "frequency_cm-1": 53, "speed_km_per_s": 4.7, "lifetime_ps": 14, "percent_of_heat": 1.8}, {"branch": 3, "at": "q = (0, 0, 1/3)", "equivalent_wavevectors": 2, "frequency_cm-1": 18, "speed_km_per_s": 2.6, "lifetime_ps": 140, "percent_of_heat": 1.5}, {"branch": 1, "at": "q = (1/9, 0, 0)", "equivalent_wavevectors": 6, "frequency_cm-1": 11, "speed_km_per_s": 1.9, "lifetime_ps": 91, "percent_of_heat": 1.4}], "heat_capacity_weighted_anharmonic_linewidth_percent_of_frequency": 1.7, "cubic_forces_at_classical_thermal_displacements_percent_of_harmonic": 17, "four_phonon_percent_of_heat_carrying_phonons_scattering": 4, "tunnelling_percent_of_conductivity": 4}, "ground_state": {"method": "r²SCAN+rVV10", "program": "dft", "energy_above_hull_meV_per_atom": 70, "magnetic_order": "none"}, "notes_on_the_results": {"notes": ["In r²SCAN+rVV10 the crystal has no gap, or one of under 0.1 eV. Heat that electrons carry, which is most of a good metal's, is left out, and so is their scattering of phonons. In our test, InAs, InSb and black phosphorus, whose calculated gaps are under 0.1 eV, came within 13% of their measured conductivities. Cu, TiC and θ-TaN came within 15% of the lattice's part in published calculations that have that scattering, but W was 4 times as high. Al was about 2 to 3.5 times as high as published even without it. TiN, HfN, TaC and NbC, which were checked for their high values, were 4 to 9 times as high as published lattice parts.", "The conductivity would be 4% higher without four-phonon scattering, and 6% lower in the relaxation-time approximation.", "Our own correction for the longest sound waves, which phono3py's mesh samples poorly, gives 10% of the conductivity.", "The grains' walls are taken to scatter every phonon. The conductivity in grains includes 0.23 W/(m K) of tunnelling, which was calculated again with the walls' scattering added to the modes' widths. The values by axis within one grain include tunnelling.", "Tunnelling isn't calculated again for the mean values without four-phonon scattering and with one isotope of each element, but is held at 0.24 W/(m K).", "By the fitted force constants, the lowest optical mode at Γ is 72 cm⁻¹, moving the atoms mostly along c, with 86% of its kinetic energy on Sb and 14% on S; and the lowest mode of the waves that double the cell, at q = (0, 0, 3/2), is 30 cm⁻¹, moving the atoms mostly perpendicular to c, with 54% of its kinetic energy on Sb, 32% on S (25% on S2) and 14% on Rh. Under 40 cm⁻¹ the fit can be off by tens of cm⁻¹, and can hide a weak instability. A mode can be low because its atoms are heavy, so these shares needn't show which atom is held most loosely.", "A separate calculation of its harmonic spectrum, by frozen waves, found no imaginary mode at its own wavevectors."]}, "run_times": {"this_property": ["Drawing of randomly displaced supercells: 1 s on 4 vCPUs (AMD EPYC).", "r²SCAN+rVV10 single point, 94 runs: from 9 s (36 atoms, 24 k-points) to 76 s (60 atoms, 24 k-points) on 16 vCPUs, summing to 44 min.", "phono3py and FourPhonon, phonon Boltzmann transport with three-phonon scattering and randomly sampled four-phonon processes, after a fit of force constants to given forces (12 atoms, 729 three-phonon q-points): 3.0 min on 16 vCPUs (Intel Xeon).", "Together these used 13 vCPU-hours."]}}